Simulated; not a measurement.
{"formula": "CaIrSi3", "space_group": "I4mm", "property": "surface energy and work function", "of": {"face": "(1 0 0)", "termination": "CaIrSi3, with CaIrSi3 at 2.09 Å beneath it as cut"}, "method": {"name": "r²SCAN on a slab", "program": "dft", "known_error": "In our r²SCAN tests, work functions were 0.2 eV too low on average and up to 0.7 (37 faces of 16 crystals), and five elements' mean surface energies within 21% of measurement; compounds' are untested."}, "notes": ["The surface stress is rough: in our test on one face of a metal, it went from 0.8 to 1.9 N/m with the mesh and the thickness.", "The cut breaks 19.3 Ca–Si (3.09 to 3.31 Å), 9.7 Ca–Ir (3.30 Å), 4.8 Ir–Si (2.37 Å) and 4.8 Si–Si (2.57 Å) bonds per nm², for the two new faces together.", "The slab is bare and stoichiometric. A learned potential (PET-OMat) chose its cut and starting positions, from which r²SCAN relaxed it. A reconstruction may have been missed, and no other thickness was tried.", "The values leave out spin–orbit coupling."], "values": {"surface_energy_J_per_m2": 1.15, "work_function_eV": 4.09, "tensile_surface_stress_averaged_over_directions_N_per_m": 1.5, "outer_atoms_move_out_from_slab_middle_A": {"Si": -0.05, "Ir": -0.08, "Ca": -0.13}}, "structure": {"cell": {"a": 4.184, "c": 9.884}, "sites": [["Ca", "2a", 0, 0, 0], ["Ir", "2a", 0, 0, 0.3523], ["Si", "2a", 0, 0, 0.5901], ["Si", "4b", 0, 0.5, 0.2405]], "relaxed_in": "r²SCAN", "starting_structure": "a calculated one from the Materials Project", "slab": {"atoms": 30, "thickness_A": 12.6, "surface_cell": {"a": 4.18, "b": 9.88, "gamma": 90.0}}}, "ground_state": {"method": "r²SCAN", "program": "dft", "energy_above_hull_meV_per_atom": 0, "magnetic_order": "none"}, "run_times": {"this_property": ["The learned potential PET-OMat, first guess at the structure, which DFT may not use (5 atoms): 8 s on 4 vCPUs (AMD EPYC).", "The learned potential PET-OMat, screening and relaxations of candidate slabs, 3 runs (at most 112 atoms): from 39 s (1 face) to 2.5 min (12 faces) on 16 vCPUs (AMD EPYC), summing to 4.1 min.", "r²SCAN relaxation in a fixed cell, 5 runs (cell with vacuum): from 8 s (15 atoms, 81 k-points, 4 steps) to 1.9 min (40 atoms, 35 k-points, 4 steps) on 16 vCPUs (AMD EPYC), summing to 4.3 min.", "r²SCAN single point, 7 runs: from 25 s (5 atoms, 2,418 k-points) to 2.5 min (40 atoms, 70 k-points, cell with vacuum) on 16 vCPUs, summing to 6.5 min.", "r²SCAN single point, 3 runs: from 25 s (15 atoms, 169 k-points, cell with vacuum) to 55 s (5 atoms, 2,873 k-points) on 4 vCPUs (AMD EPYC), summing to 2.0 min.", "Together these used 4.1 vCPU-hours.", "These runs were for 5 cuts of its faces together."]}}